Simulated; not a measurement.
{"formula": "Hf0.75Cr0.25O2", "space_group": "P2_1/c", "property": "random alloy", "of": {"alloy": "Hf1-xCrxO2", "x": 0.25}, "method": {"name": "r²SCAN on a special quasirandom cell of 48 atoms, at 0 K and without the entropy of mixing; the gap is HSE06's without spin–orbit coupling, from that cell's highest filled level to its lowest empty one", "program": "The DFT code, and icet 4.0 for the arrangement", "known_error": "In our tests on 44 magnetic insulators of 3d metals, HSE06 missed the measured gap, mostly an edge of absorption, by 0.7 eV on average, and was usually too wide."}, "notes": ["The gap is that of one small arrangement, whose outermost levels may lie on a few atoms, so it can differ in a larger cell.", "Without a U, r²SCAN's gap in a compound with moments on an open d shell can be several times too narrow, or missing.", "r²SCAN can choose the wrong magnetic order for an end member, or give one to a crystal that really has none.", "The cell holds only 4 Cr atoms, so it is a rough stand-in for a random alloy.", "The distances are means over each shared site's 7 nearest atoms.", "The formation energy is relative to hcp Hf, antiferromagnetic bcc Cr and O₂ molecules."], "structure": {"cell": {"a": 5.021, "b": 5.06, "c": 5.244, "beta": 99.28}, "sites": [[{"Hf": 0.75, "Cr": 0.25}, "4e", 0.2259, 0.0396, 0.2943], ["O", "4e", 0.0522, 0.7456, 0.5248], ["O", "4e", 0.4375, 0.1825, 0.6434]], "relaxed_in": "r²SCAN", "starting_structure": "one between the relaxed HfO2 and CrO2, both begun in the structure of HfO2, which is a measured one from the Crystallography Open Database"}, "values": {"band_gap_eV": 2.49, "mixing_energy_meV_per_atom": 46.6, "interaction_parameter_eV_per_shared_site": 0.746, "formation_energy_eV_per_atom": -3.304, "net_spin_moment_μB_per_atom": 0.0, "mean_sizes_of_spin_moments_in_atomic_spheres_μB": {"Cr": 1.7}, "density_g_per_cm3": 9.04, "volume_Å3_per_atom": 10.96, "volume_above_vegards_law_percent": 1.1, "mean_nearest_neighbour_distances_Å": {"Hf–O": 2.13, "Cr–O": 2.05}}, "ground_state": {"method": "r²SCAN", "program": "dft", "energy_above_hull_meV_per_atom": 94}, "notes_on_the_results": {"notes": ["Among measured and predicted phases the hull is of HfO2 (P2_1/c) and CrO2 (P4_2/mnm), and lies 47 meV per atom below the end members in this structure, from which the mixing energy is taken.", "The cell's spins were started in the antiferromagnetic order that was found for CrO2. No other start was tried, so a lower state may exist, and a real alloy's spins may be disordered. The mixing energy is taken from each end member's own lowest state, which for HfO2 has no moments.", "The search for the arrangement kept half of the Cr atoms on the sites of each direction of spin, as a random alloy has them on average.", "The structure is the supercell's average, in HfO2's symmetry, and the atoms lie up to 0.34 Å from its sites. A learned potential took the relaxation's first steps, and DFT finished it."]}, "run_times": {"this_property": ["r²SCAN single point, 3 runs (12 atoms): from 9 s (48 k-points) to 20 s (280 k-points) on 4 vCPUs (Intel Xeon), summing to 43 s.", "r²SCAN single point (48 atoms, 80 k-points, spin-polarised): 6.6 min on 16 vCPUs (Intel Xeon).", "r²SCAN relaxation (12 atoms, 72 k-points, 6 steps): 15 s on 4 vCPUs (Intel Xeon).", "r²SCAN relaxation (48 atoms, 48 k-points, spin-polarised, 6 steps): 3.3 min on 16 vCPUs (Intel Xeon).", "r²SCAN single point with band energies, 3 runs: from 8 s (12 atoms, 72 k-points, bands at 147 k-points) to 8.6 min (48 atoms, 80 k-points, bands at 38 k-points, spin-polarised) on 16 vCPUs (Intel Xeon), summing to 15 min.", "r²SCAN single point with band energies, 3 runs (12 atoms, 72 k-points): from 9 s (bands at 10 k-points) to 12 s (bands at 11 k-points) on 4 vCPUs (Intel Xeon), summing to 32 s.", "r²SCAN+SOC single point with band energies (12 atoms, 48 k-points, bands at 15 k-points): 9 s on 16 vCPUs (Intel Xeon).", "The learned potential PET-OMat, first guess at the structure, which DFT may not use (12 atoms): 10 s on 4 vCPUs (AMD EPYC).", "r²SCAN single point, 15 runs (12 atoms): from 7 s (120 k-points, light settings) to 20 s (150 k-points, spin-polarised, light settings) on 4 vCPUs (AMD EPYC), summing to 3.0 min.", "r²SCAN single point, 15 runs (spin-polarised): from 6 s (24 atoms, 60 k-points, light settings) to 19 s (12 atoms, 360 k-points) on 16 vCPUs (AMD EPYC), summing to 2.2 min.", "r²SCAN relaxation, 3 runs (12 atoms, spin-polarised): from 15 s (150 k-points, 9 steps) to 19 s (160 k-points, 7 steps) on 16 vCPUs (AMD EPYC), summing to 50 s.", "r²SCAN single point with band energies, 3 runs (12 atoms, 360 k-points, spin-polarised): from 12 s (bands at 17 k-points) to 28 s (bands at 327 k-points) on 16 vCPUs (AMD EPYC), summing to 55 s.", "The learned potential PET-OMat, relaxations of the shaken end members, with the choice of their supercell (48 atoms): 34 s on 4 vCPUs (AMD EPYC).", "icet and the learned potential PET-OMat, search for a special quasirandom structure, and its relaxation to start DFT from, 2 runs (48 atoms): 38 to 63 s each on 4 vCPUs (AMD EPYC).", "r²SCAN relaxation, unconverged (48 atoms, 48 k-points, spin-polarised, 6 steps): 13 min on 16 vCPUs (Intel Xeon).", "HSE06 single point with band energies (48 atoms, 18 k-points, bands at 2 k-points, spin-polarised): 6.7 min on 32 vCPUs (Intel Xeon).", "Together these used 15 vCPU-hours.", "Of these, the runs added for a random alloy's supercell (methods run: r²SCAN, a learned potential, HSE06) used 15 vCPU-hours.", "A calculation may also rest on runs that weren't added for it.", "Its runs, timed or not, include those on its pure end members."]}}